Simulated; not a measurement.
{"formula": "TlCdVCl6", "space_group": "C2/c", "property": "relaxed structure and formation energy", "method": {"name": "r²SCAN+U+rVV10 (U = 1 eV on V)", "program": "our DFT code", "known_error": "On oxides and halides with a U in our tests, it missed measured formation enthalpies by 0.03 eV per atom and volumes by 2% on average. Its competing phases and elements may have used any of our builds. Put on one zero, their energies agreed within 0.13 meV per atom in nine of ten, but about one magnetic run in fifty ended in another state."}, "notes": ["A learned potential took the relaxation's first steps, and DFT finished it. No distortion of lower symmetry was looked for, except any that an order of spins or orbitals brings, so the crystal may be unstable against one.", "The values with spin–orbit coupling rest on a further run, with no atom moved and the spins started along c. All the others leave it out. In our tests on six compounds, our DFT code and VASP differed by 0.01 eV per atom on average in the coupling's effect on the formation energy.", "The hull is built from a list of measured and predicted phases of these elements, in the same method. Most of those were relaxed by a learned potential and then loosely by DFT, which in a few left the potential's cell as it was.", "The energies of the metals with a U, and of O₂, F₂ and Cl₂, each have a shift that is fitted to measured formation enthalpies.", "A label such as Cl1 counts that element's sites, in the structure's order.", "The formation energy is relative to hcp Tl, hcp Cd, V's fitted energy and Cl₂'s fitted energy.", "Our list of phases has no other structure of this formula, so none was compared.", "Its gap is called direct or indirect in the zone of the magnetic cell, which is twice as large as the crystal's primitive cell and folds its bands.", "In our tests on five chlorides and bromides, the gap in r²SCAN with a U was up to 1.5 eV too narrow.", "r²SCAN+U+rVV10 can choose the wrong magnetic order, or give one to a crystal that really has none.", "With a U, an order of the d orbitals can distort a crystal far more than it really does."], "caution": "Some of these results are doubtful; see the notes after them.", "structure": {"cell": {"a": 6.58, "b": 11.393, "c": 13.36, "beta": 90.69}, "sites": [["Tl", "4a", 0, 0, 0], ["Cd", "4e", 0, 0.3335, 0.25], ["V", "4e", 0, 0.6681, 0.25], ["Cl", "8f", 0.1192, 0.4873, 0.8578], ["Cl", "8f", 0.1684, 0.1945, 0.8566], ["Cl", "8f", 0.2048, 0.1794, 0.3548]], "relaxed_in": "r²SCAN+U+rVV10 (U = 1 eV on V)", "before_relaxation": {"source": "a calculated one from the Alexandria database", "space_group": "P-31c", "cell": {"a": 6.672, "c": 13.836}, "sites": [["Tl", "2b", 0, 0, 0], ["Cd", "2c", "1/3", "2/3", 0.25], ["V", "2d", "2/3", "1/3", 0.25], ["Cl", "12i", 0.03, 0.3886, 0.6484]]}}, "values": {"formation_energy_eV_per_atom": -1.359, "energy_above_hull_meV_per_atom": 36, "band_gap_eV": 1.45, "gap_is_direct": false, "least_direct_gap_eV": 1.48, "density_g_per_cm3": 3.85, "volume_Å3_per_atom": 27.82, "magnetic_order": "antiferromagnetic", "kind_of_order_is_decided_in_this_method": true, "net_moment_μB_per_formula_unit": 0.0, "formation_energy_with_spin_orbit_eV_per_atom": -1.337, "band_gap_with_spin_orbit_eV": 1.44, "dimensions_of_bonding": 3, "is_polar": false, "nearest_neighbours_Å": {"V–Cl": 2.38, "Cd–Cl": 2.61, "Tl–Cl": 3.13}, "neighbours": {"Tl": "6 Cl (4 at 3.13 and 2 at 3.14 Å) [TlCl₆ octahedron, angles 86 to 94°]", "Cd": "6 Cl (4 at 2.61 and 2 at 2.64 Å) [CdCl₆ octahedron, angles 77 to 98°]", "V": "6 Cl (2 at 2.38 and 4 at 2.41 Å) [VCl₆ octahedron, angles 85 to 98°]", "Cl1": "1 V at 2.41 Å, 1 Cd at 2.61 Å (V–Cl–Cd 99°) and 1 Tl at 3.13 Å", "Cl2": "1 V at 2.38 Å, 1 Cd at 2.64 Å (V–Cl–Cd 98°) and 1 Tl at 3.14 Å", "Cl3": "1 V at 2.41 Å, 1 Cd at 2.61 Å (V–Cl–Cd 98°) and 1 Tl at 3.13 Å"}, "shortest_distances_of_other_pairs_Å": {"Cd–V": 3.79}, "lowest_mixture_of_other_formulas": [{"formula": "TlCdCl3", "space_group": "Pnma", "share_of_atoms": 0.556, "formation_energy_eV_per_atom": -1.313, "structure_is_from": "the Materials Project"}, {"formula": "VCl3", "space_group": "P-1", "share_of_atoms": 0.444, "formation_energy_eV_per_atom": -1.498, "structure_is_from": "the Materials Project"}], "energy_above_that_mixture_meV_per_atom": 36}, "notes_on_the_results": {"notes": ["The lowest orders that were compared lie within 1 meV per magnetic atom of each other, so in this method the crystal would order only below about 10 K, if at all, unless other pairs of spins couple more strongly.", "The crystal's relaxation began in space group P-31c with 18 atoms in the primitive cell, and didn't keep that symmetry.", "Through its 6 Cl, Tl shares corners with 6 Cd and 6 V. Through its 6 Cl, Cd shares edges with 3 V, and corners with 6 Tl. Through its 6 Cl, V shares edges with 3 Cd, and corners with 6 Tl.", "Occupations of the d shells' natural orbitals, out of 1 for each spin, with U = 1 eV on V: V, majority 0.99 × 2, 0.29, 0.27, 0.14 and minority 0.23 × 2, 0.09, 0.07, 0.06.", "The electrons with a U may settle in several states, and this is the lowest that a search found in this cell. The orbitals with a U have less symmetry than the starting structure, and the atoms were free to follow."]}, "run_times": {"relaxation_and_ground_state": ["The learned potential PET-OMat, first guess at the structure, which DFT may not use (18 atoms): 7 s on 4 vCPUs (AMD EPYC).", "Our DFT code, r²SCAN+U+rVV10 single point (18 atoms, 32 k-points, spin-polarised): 2.0 min on 4 vCPUs (Intel Xeon).", "Our DFT code, r²SCAN+U+rVV10 search for the lowest filling of the orbitals, 2 runs (18 atoms, spin-polarised, light settings): 7.8 min (12 k-points) and 11 min (9 k-points) on 4 vCPUs (Intel Xeon).", "Our DFT code, r²SCAN+U+rVV10 search for the lowest filling of the orbitals (36 atoms, 4 k-points, spin-polarised, light settings): 24 s on 16 vCPUs (Intel Xeon).", "Our DFT code, r²SCAN+U+rVV10 single point, 7 runs (18 atoms): from 23 s (18 k-points, light settings) to 82 s (32 k-points, spin-polarised) on 4 vCPUs (Intel Xeon), summing to 5.7 min.", "Our DFT code, r²SCAN+U+rVV10 single point, 15 runs (spin-polarised): from 7 s (18 atoms, 18 k-points, light settings) to 30 s (36 atoms, 8 k-points, light settings) on 16 vCPUs, summing to 4.0 min.", "Our DFT code, r²SCAN+U+rVV10 relaxation, 5 runs (spin-polarised): from 16 s (18 atoms, 24 k-points, 2 steps) to 2.2 min (36 atoms, 48 k-points, 2 steps) on 16 vCPUs (Intel Xeon), summing to 5.5 min.", "Our DFT code, r²SCAN+U+rVV10 single point with band energies, 4 runs (36 atoms, spin-polarised): from 57 s (12 k-points, bands at 12 k-points) to 4.0 min (48 k-points, bands at 15 k-points) on 16 vCPUs (Intel Xeon), summing to 12 min.", "Our DFT code, r²SCAN+U+rVV10+SOC single point with band energies (36 atoms, 12 k-points, bands at 12 k-points): 1.8 min on 16 vCPUs (Intel Xeon).", "Together these used 8.1 vCPU-hours."]}}